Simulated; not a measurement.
{"formula": "Ca2SnBi6", "space_group": "C2/m", "property": "plasma frequency and Fermi velocity", "method": {"name": "r²SCAN+rVV10", "program": "The DFT code and BoltzTraP2 26.3.1", "known_error": "In our tests on 28 metals, its plasma frequencies missed the measured ones by 13% in the median and were mostly too high, most of all in the magnets Fe and FeSn, at 1.7 and 2.6 times the measured."}, "notes": ["BoltzTraP2 interpolated the bands from 1566 irreducible k-points. The sums over the Fermi surface are at 300 K, without spin–orbit coupling. The plasma frequency is Drude's, unscreened. All electrons are taken to have one mean free path λ, which isn't calculated. Correlations that make electrons heavier are left out."], "values": {"plasma_frequency_eV": 3.86, "rms_fermi_velocity_1e5_m_per_s": 6.75, "resistivity_times_mean_free_path_1e-16_ohm_m2": 23.6, "lowest_plasma_frequency_eV": 3.09, "highest_plasma_frequency_eV": 4.27, "resistivity_times_mean_free_path_along_best_axis_1e-16_ohm_m2": 19.3, "resistivity_times_mean_free_path_along_worst_axis_1e-16_ohm_m2": 35.4}, "structure": {"cell": {"a": 16.894, "b": 4.337, "c": 8.698, "beta": 119.29}, "sites": [["Ca", "4i", 0.4402, 0, 0.6679], ["Sn", "2a", 0, 0, 0], ["Bi", "4i", 0.0955, 0, 0.6514], ["Bi", "4i", 0.2136, 0, 0.3167], ["Bi", "4i", 0.3458, 0, 0.9832]], "relaxed_in": "r²SCAN+rVV10", "starting_structure": "a calculated one from the Alexandria database"}, "ground_state": {"method": "r²SCAN+rVV10", "program": "dft", "energy_above_hull_meV_per_atom": 103, "magnetic_order": "none"}, "notes_on_the_results": {"notes": ["The plasma frequency is 4.27 eV at 27° from the normal to the ab plane, 4.11 along b and 3.09 at 7° from [10−1], with a root mean square of 3.86. On their own k-mesh, these sums have 0.39 states per eV and atom at the Fermi level.", "The resistivity times λ is 19.3 × 10⁻¹⁶ Ω m² at 29° from the normal to the ab plane, 21.2 along b and 35.4 at 9° from [10−1], with a harmonic mean of 23.6."]}, "run_times": {"this_property": ["r²SCAN+rVV10 single point with band energies, 7 runs (9 atoms, 200 k-points): from 9 s (bands at 85 k-points) to 56 s (bands at 1,566 k-points) on 16 vCPUs (AMD EPYC), summing to 2.7 min.", "BoltzTraP2, band interpolation and Boltzmann transport, 4 runs (9 atoms): from 4 s (5 bands, 85 irreducible k-points) to 13 s (6 bands, 1,566 irreducible k-points) on 4 vCPUs (AMD EPYC), summing to 28 s.", "Together these used 46 vCPU-minutes."]}}